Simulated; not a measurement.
{"guest": "Mo", "face": "NiSi(111)", "about": "Mo in place of Ni, from the face inwards. That bears on whether it gathers at the face of a growing film of NiSi, or is buried in it. The face was cut from the crystal with a = 5.16, b = 3.36, c = 5.60 Å, with Ni and Si outermost.", "method": "Plane-wave PAW DFT in VASP 6.6.1, with its usual datasets at 450 eV. rev-vdW-DF2 made the structures, from the proposals of the learned potential PET-MAD. RPBE, BEEF-vdW and r²SCAN+rVV10 are single points on those, with all lengths scaled to each one's own lattice. The face is an ideal one, in a small cell with no other defect, and energies are electronic unless they say otherwise. The slab is Ni36Si40, 10.7 Å thick with its lowest 26 atoms held, in a cell of 0.77 nm² by 24.3 Å. Its k-mesh is 2×3 shifted for structures and 4×5 shifted for energies, which are extrapolated from a Gaussian smearing of 0.2 eV, and have a dipole correction. The slab's runs have no spin, and each state was tested for a magnet from one start in rev-vdW-DF2. As the clean slab relaxed, an atom moved by 0.33 Å from the ideal cut. Against rev-vdW-DF2's, lengths are +1.0% in RPBE, +0.5% in BEEF-vdW, -0.8% in r²SCAN+rVV10. The guest is counted from solid Mo, and the atom that it replaces from ferromagnetic solid Ni, which needn't be in equilibrium with this compound.", "search": "One Ni atom was replaced in each of 4 of its planes. At each site, PET-MAD relaxed 32 starts up to 1.5 Å off the site, and DFT the lowest one or two that stayed within 2.4 Å of it and left the other atoms on theirs. Any structure in which whole planes of the film had slid was set aside, even if lower, since these values are for the unfaulted film. The guest may be lower between the atoms, on top of the face, or where a neighbour has filled the site, none of which is sought here, and nor is any barrier.", "known_errors": ["Our check against measurements, mostly quoted ones, had only lone atoms in pure metals, with no halogen and only two on a lattice site. It added the interstitials' zero-point energies. For the deepest H's energy against the enthalpy of solution in the bulk, in 14 cases (H), rev-vdW-DF2 was off by a mean 0.11 eV (24% of their mean size), and by 21% in the changes between them, which met our mark. The first figure is 42% in RPBE, 52% in BEEF-vdW and 23% in r²SCAN+rVV10. For the face's state against the deepest, beside the enthalpy of segregation, in 15 cases (C, S, Si and H), rev-vdW-DF2 was off by a mean 0.29 eV (23% of their mean size), and by 56% in the changes between them, which missed our mark. The first figure is 25% in RPBE, 25% in BEEF-vdW and 30% in r²SCAN+rVV10. Those on a lattice site were off by 0.70 eV (50%) and 0.75 eV (79%), against measurements that we had marked beforehand as weak.", "In random samples, the differences between a case's states and tops moved by a mean 0.01 eV (1% of their mean size) and at most 0.10 eV, in 174 cases, with two more k-points each way in rev-vdW-DF2. Lone atoms' formation energies then moved by a mean 0.01 eV (1% of their mean size) and at most 0.14 eV, in 171 cases. The Bader charges' grid wasn't tested.", "Our DFT code, a second code with its own datasets, differed on the energies between states and tops by a mean 0.02 eV (1% of their mean size) and at most 0.14 eV, in 122 cases, and in r²SCAN+rVV10 by a mean 0.02 eV (1% of their mean size) and at most 0.15 eV, in 122 cases. It didn't repeat the formation energies.", "On lattice sites, a larger slab moved those differences in rev-vdW-DF2 by a mean 0.11 eV (13% of their mean size) and at most 0.53 eV, in 18 cases, and the formation energies by a mean 0.09 eV (5% of their mean size) and at most 0.59 eV, in 20 cases.", "Between the atoms, a larger slab moved those differences in rev-vdW-DF2 by a mean 0.08 eV (4% of their mean size) and at most 0.37 eV, in 9 cases, and the formation energies by a mean 0.05 eV (4% of their mean size) and at most 0.20 eV, in 9 cases.", "With three times the starts, on the same potential, 1 of 119 states and 1 of 15 tops were new or over 0.05 eV lower."], "sites": [{"site_under_the_outermost_atoms_Å": 0.3, "the_guest_lies": "beside or over the vacancy, rather than in it", "formation_energy_eV": {"rev-vdW-DF2": 1.37, "RPBE": 1.18, "BEEF-vdW": 1.14, "r²SCAN+rVV10": 1.31, "range": "0.23 eV, 18% of their mean size", "signs": "agree"}, "energy_over_that_at_4.0_Å_eV": {"rev-vdW-DF2": -0.05, "RPBE": -0.12, "BEEF-vdW": -0.16, "r²SCAN+rVV10": -0.21, "range": "0.16 eV, 119% of their mean size", "signs": "agree"}, "in_rev-vdW-DF2": {"move_off_the_site_Å": 1.43, "height_over_the_clean_face's_outermost_atoms_Å": -0.64, "nearest_neighbours_Å": {"Si": [2.38, 2.43, 2.48, 2.5, 2.72], "Ni": [2.71, 2.78, 2.87]}, "bader_charge_e": 0.19, "largest_move_of_a_film_atom_Å": 0.99, "it_and_its_neighbours_Å": "Mo 0.00 0.00 -0.64; Si 0.82 1.21 -2.52; Si -2.19 0.68 0.16; Si 1.64 -1.78 -0.13; Si 2.41 0.64 -0.53; Ni -0.16 -2.60 -1.42; Si -0.68 -1.02 -3.08; Ni -1.57 1.13 -2.64; Ni -2.44 -1.15 -1.62"}}, {"site_under_the_outermost_atoms_Å": 0.5, "the_guest_lies": "in the site", "formation_energy_eV": {"rev-vdW-DF2": 1.66, "RPBE": 1.55, "BEEF-vdW": 1.58, "r²SCAN+rVV10": 1.65, "range": "0.11 eV, 7% of their mean size", "signs": "agree"}, "energy_over_that_at_4.0_Å_eV": {"rev-vdW-DF2": 0.24, "RPBE": 0.26, "BEEF-vdW": 0.28, "r²SCAN+rVV10": 0.12, "range": "0.16 eV, 71% of their mean size", "signs": "agree"}, "in_rev-vdW-DF2": {"move_off_the_site_Å": 0.24, "height_over_the_clean_face's_outermost_atoms_Å": -0.38, "nearest_neighbours_Å": {"Si": [2.41, 2.46, 2.47, 2.54, 2.56], "Ni": [2.74, 2.78, 2.84]}, "bader_charge_e": 0.2, "largest_move_of_a_film_atom_Å": 0.6, "it_and_its_neighbours_Å": "Mo 0.00 0.00 -0.38; Si -0.96 2.17 0.02; Si 0.16 0.74 -2.72; Si 0.35 -2.45 -0.40; Si -2.52 0.28 -0.50; Si 2.37 0.93 -0.16; Ni 2.36 -1.39 -0.19; Ni 0.13 -1.58 -2.66; Ni 1.04 2.45 -1.37"}}, {"site_under_the_outermost_atoms_Å": 1.7, "the_guest_lies": "in the site", "formation_energy_eV": {"rev-vdW-DF2": 1.37, "RPBE": 1.23, "BEEF-vdW": 1.28, "r²SCAN+rVV10": 1.48, "range": "0.25 eV, 19% of their mean size", "signs": "agree"}, "energy_over_that_at_4.0_Å_eV": {"rev-vdW-DF2": -0.04, "RPBE": -0.06, "BEEF-vdW": -0.03, "r²SCAN+rVV10": -0.04, "range": "0.03 eV, of values near zero", "signs": "too near zero to tell"}, "in_rev-vdW-DF2": {"move_off_the_site_Å": 0.17, "height_over_the_clean_face's_outermost_atoms_Å": -1.55, "nearest_neighbours_Å": {"Si": [2.4, 2.41, 2.42, 2.46, 2.46, 2.5], "Ni": [2.7, 2.75, 2.82, 2.82]}, "bader_charge_e": -0.02, "largest_move_of_a_film_atom_Å": 0.3, "it_and_its_neighbours_Å": "Mo 0.00 0.00 -1.55; Si 1.76 0.17 -3.18; Si -1.85 0.99 -0.37; Si 1.07 1.79 -0.32; Si 0.46 -1.66 0.20; Si -1.30 1.65 -2.83; Si -1.66 -1.64 -2.44; Ni -1.88 -1.38 -0.19; Ni 2.40 -1.32 -1.32; Ni 0.11 -1.46 -3.96; Ni 0.98 2.41 -2.66"}}, {"site_under_the_outermost_atoms_Å": 4.0, "the_guest_lies": "in the site", "formation_energy_eV": {"rev-vdW-DF2": 1.42, "RPBE": 1.29, "BEEF-vdW": 1.3, "r²SCAN+rVV10": 1.52, "range": "0.23 eV, 17% of their mean size", "signs": "agree"}, "in_rev-vdW-DF2": {"move_off_the_site_Å": 0.25, "height_over_the_clean_face's_outermost_atoms_Å": -3.79, "nearest_neighbours_Å": {"Si": [2.37, 2.44, 2.44, 2.47, 2.5, 2.52], "Ni": [2.71, 2.75, 2.76, 2.83]}, "bader_charge_e": 0.04, "largest_move_of_a_film_atom_Å": 0.26, "it_and_its_neighbours_Å": "Mo 0.00 0.00 -3.79; Si -1.82 -0.33 -2.31; Si 1.73 1.57 -3.10; Si 1.36 -1.75 -2.76; Si -0.59 1.36 -5.77; Si -0.81 -1.85 -5.26; Si 1.70 -1.07 -5.32; Ni -2.37 1.21 -4.25; Ni -0.05 1.46 -1.45; Ni 1.77 1.25 -5.50; Ni -0.95 -2.52 -2.94"}}], "run_times": ["rev-vdW-DF2 single points on a crystal at several volumes in VASP, 3 runs (1 to 8 atoms): 353 to 1,259 s each on 16 vCPUs (AMD EPYC).", "RPBE single points on a crystal at several volumes in VASP, 3 runs (1 to 8 atoms): 25 to 200 s each on 16 vCPUs (AMD EPYC).", "BEEF-vdW single points on a crystal at several volumes in VASP, 3 runs (1 to 8 atoms): 380 to 592 s each on 16 vCPUs (AMD EPYC).", "r²SCAN+rVV10 single points on a crystal at several volumes in VASP, 3 runs (1 to 8 atoms): 94 to 719 s each on 16 vCPUs (AMD EPYC).", "a search with the learned potential PET-MAD, 5 runs (76 atoms): 52 to 85 s each on 16 vCPUs (AMD EPYC, Intel Xeon).", "rev-vdW-DF2 relaxation of a slab in VASP, with the learned potential PET-MAD choosing the steps, 9 runs (76 atoms): 533 to 843 s each on 16 vCPUs (AMD EPYC, Intel Xeon).", "rev-vdW-DF2 single point on a slab in VASP, with Bader's charges by critic2, 6 runs (76 atoms): 824 to 1,168 s each on 16 vCPUs (AMD EPYC, Intel Xeon).", "RPBE, BEEF-vdW and r²SCAN+rVV10 single points on a slab in VASP, 5 runs (76 atoms): 2,994 to 5,603 s each on 16 vCPUs (AMD EPYC, Intel Xeon).", "rev-vdW-DF2 test for spin in VASP, 5 runs (76 atoms): 1,268 to 5,480 s each on 16 vCPUs (AMD EPYC, Intel Xeon)."]}